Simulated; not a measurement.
{"formula": "VCrGa", "space_group": "I4mm", "property": "magnetic ordering temperature, exchange couplings and magnons", "method": {"name": "r²SCAN linear response, with a classical Monte Carlo", "program": "The DFT code and UppASD 6.0.2"}, "notes": ["The spins are turned slightly, with all the electrons free to relax, and the energy is mapped on E = −Σ J e·e over pairs of unit vectors, so a positive J favours parallel spins.", "The Curie–Weiss temperature is much rougher than an ordering temperature, and can have the wrong sign where couplings compete.", "A coupling's neighbours are the number of such pairs that an atom of its first site has, on average.", "With the same couplings, quantum spins S would have mean-field and Curie–Weiss temperatures (S + 1)/S times as large as these classical ones.", "The remaining notes are on the crystal's structure and ground state.", "r²SCAN can choose the wrong magnetic order, or give one to a crystal that really has none."], "caution": "Some of these results are doubtful; see the notes after them.", "structure": {"cell": {"a": 3.143, "c": 8.374}, "sites": [["V", "2a", 0, 0, 0], ["Cr", "2a", 0, 0, 0.3507], ["Ga", "2a", 0, 0, 0.6781]], "relaxed_in": "r²SCAN", "starting_structure": "a calculated one from the Alexandria database"}, "values": {"curie_temperature_K": 2110, "mean_field_temperature_K": 3080, "curie_weiss_temperature_K": -4680, "model_keeps_the_order": true, "magnon_bandwidth_meV": 907, "mean_spins_with_what_they_induce_μB": {"V": 1.98, "Cr": 1.98}, "chief_couplings": [{"pair": "V–Cr", "distance_Å": 2.55, "neighbours": 4, "spins": "opposed", "J_meV": -174.2}, {"pair": "V–Cr", "distance_Å": 2.94, "neighbours": 1, "spins": "opposed", "J_meV": -149.1}, {"pair": "V–Cr", "distance_Å": 5.12, "neighbours": 8, "spins": "opposed", "J_meV": -6.3}, {"pair": "V–Cr", "distance_Å": 5.33, "neighbours": 4, "spins": "opposed", "J_meV": -12.8}, {"pair": "V–V", "distance_Å": 3.14, "neighbours": 4, "spins": "parallel", "J_meV": -3.5}, {"pair": "Cr–Cr", "distance_Å": 3.14, "neighbours": 4, "spins": "parallel", "J_meV": -27.6}, {"pair": "Cr–Cr", "distance_Å": 4.74, "neighbours": 8, "spins": "parallel", "J_meV": -16.3}]}, "ground_state": {"method": "r²SCAN", "program": "dft", "energy_above_hull_meV_per_atom": 0, "magnetic_order": "ferrimagnetic"}, "notes_on_the_results": {"notes": ["Its ordering temperature is far above any that has been measured, so it is probably much too high.", "In this calculation it is an insulator, with a gap of 0.30 eV. That is judged on a k-mesh, between whose points so narrow a gap may close. The moment on Ga (0.11 μB) counts as induced, and not as a spin. Induced moments are by Hirshfeld's partitioning.", "All of one atom's couplings add up to: V +900, Cr +679 meV. In such a sum each counts as positive where it favours this order. The model fades them out between 7 and 14 Å, and each sum is of the faded ones, though the chief couplings are given whole. In the model, parallel spins lie 1000 meV per spin above this order, with the structure held.", "In the model this order is stable against every small turn, so no spiral, canting or other order lies lower.", "The magnons are from linear spin-wave theory without anisotropy, and long waves travel at 230 km/s. The highest magnons lie above this calculation's gap of about 0.30 eV, though the theory assumes that they lie far below the electrons' own excitations. So their bandwidth may be far too high.", "The response is on a k-mesh of 864 points, with a smearing of 0.05 eV.", "For Cr, Mn, Fe and Ni, r²SCAN's couplings are usually too strong (judging by Alaei et al., arXiv:2504.15764). Classical spins order too low, which partly hides that in the temperature.", "The remaining notes are on the crystal's structure and ground state.", "Calculated moments can open a gap as narrow as this crystal's in one that is really a metal, as r²SCAN's do in TaSe₂, though a real gap may also be wider."]}, "run_times": {"this_property": ["r²SCAN single point (3 atoms, 400 k-points, spin-polarised, light settings): 9 s on 4 vCPUs (AMD EPYC).", "r²SCAN single point with exchange couplings (3 atoms, 864 k-points, spin-polarised): 4.5 min on 4 vCPUs (Intel Xeon).", "UppASD, classical Heisenberg Monte Carlo temperature scan with the model's ground state and spin waves (2 spins and 538 couplings per cell, supercells of some thousands of spins): 5.5 min on 2 vCPUs (AMD EPYC).", "Together these used 30 vCPU-minutes."]}}